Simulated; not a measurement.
{"formula": "Cu2HgSiTe3S", "space_group": "Cm", "property": "point defect", "of": {"defect": "Hg vacancy"}, "method": {"name": "r²SCAN+rVV10 supercell at one k-point, searched from several starting structures in PBEsol, corrected for its size, and set against HSE06's band edges", "program": "VASP 6.6.1, with our DFT code for the band edges and the permittivity, and pydefect 0.10.1 for the correction"}, "notes": ["At a charge of 0 or above, the vacancy's holes can bond the anions around it in many ways. So further starting structures brought those anions together, or moved one towards the empty site. The most promising new structures, if any, were also relaxed in r²SCAN+rVV10, and count where it finds them clearly lower. A still lower one isn't ruled out.", "The remaining notes are on the crystal's structure and ground state.", "r²SCAN+rVV10 puts Cu's and Ag's filled d levels too high, so such a compound's gap is typically 0.6 to 1.1 eV too narrow, and can close."], "caution": "Some of these results are doubtful; see the notes after them.", "structure": {"cell": {"a": 8.411, "b": 8.466, "c": 7.002, "beta": 125.91}, "sites": [["Cu", "4b", 0, 0.2233, 0], ["Hg", "2a", 0.5018, 0, 0.4775], ["Si", "2a", 0.0093, 0, 0.455], ["Te", "2a", 0.6353, 0, 0.1895], ["Te", "4b", 0.1296, 0.2261, 0.7465], ["S", "2a", 0.0992, 0, 0.2227]], "relaxed_in": "r²SCAN+rVV10", "starting_structure": "a calculated one from the Open Quantum Materials Database"}, "values": {"host_band_gap_eV": 0.79, "stable_charges": [0, -1, -2], "transition_levels": [{"charges": "0/-1", "above_valence_band_eV": 0.02, "below_conduction_band_eV": 0.77, "kind": "shallow acceptor"}, {"charges": "-1/-2", "above_valence_band_eV": 0.09, "below_conduction_band_eV": 0.7, "kind": "shallow acceptor"}], "formation_energy_with_fermi_level_at_valence_band_top_eV": {"0": 1.3, "-1": 1.32, "-2": 1.4}, "formation_energy_with_fermi_level_in_mid_gap_eV": 0.61, "growth_for_these_energies": {"favours_the_defect": "most", "chemical_potentials_from_elements_at_0_K_eV": {"Hg": -0.19}, "in_equilibrium_with": ["the phases into which the crystal would decompose, in its place", "solid Cu₄Si from our own calculations", "solid HgTe from the Materials Project", "solid SiS₂ from the Materials Project", "solid Cu₅Si₂S₇ (structure by analogy)", "solid Cu₃SiTe₄ from Alexandria"]}}, "ground_state": {"method": "r²SCAN+rVV10", "program": "our DFT code", "energy_above_hull_meV_per_atom": 45, "magnetic_order": "none"}, "notes_on_the_results": {"notes": ["Charges from +2 to −2 were calculated, in a supercell of 48 atoms whose images lie 11.0 Å apart. There, at one mean-value k-point, away from Γ, VASP relaxed 25 defect structures with PBEsol, and then, with r²SCAN+rVV10, the best at each charge that the defect held. A relaxation stops, often at its first step in the second functional, once it is predicted to gain under 4 meV more in the first or 8 meV in the second, and that gain is counted. One that runs out of steps may have up to 50 meV left. The size correction (after Kumagai and Oba) uses a static permittivity of 12.1 to 16.6 by axis, from our DFT code's perturbation theory with r²SCAN. That functional gives this crystal a direct gap of only 0.38 eV, so the permittivity is a rough one, from a coarse k-mesh that avoids the points of high symmetry.", "Aligned by the mean electrostatic potential, HSE06's valence-band top lies 0.44 eV below r²SCAN+rVV10's, and its conduction-band bottom 0.13 eV above r²SCAN+rVV10's, whose gap is 0.22 eV with the supercell's settings. These values leave out spin–orbit coupling, which narrows the ground state's gap by 0.06 eV. Unless it is said below, a deep level stays put while those edges move, so its depth changes by that edge's shift.", "The level (0/−1) is shallow: no deeper state of its hole was found by a search that began in PBEsol, and a hydrogen-like model with a calculated band mass of 0.34 free-electron masses binds it by roughly 0.021 eV. The level (−1/−2) is shallow: no deeper state of its hole was found by a search that began in PBEsol, and a hydrogen-like model with a calculated band mass of 0.34 free-electron masses binds it by roughly 0.085 eV.", "At a charge of −2, its nearest S (at first 2.75 Å away) moves about 0.05 Å inwards, and its 3 nearest Te (at first 2.78 to 2.83 Å away) move about 0.3 Å inwards.", "These energies put the crystal 45 meV per atom above its competing phases of other formulas, so it is taken as level with them, which narrows the chemical potentials' range or fixes them.", "With the Fermi level less than 0.09 eV below the conduction-band bottom its energy is below zero, so it would form until it had pushed the Fermi level back."], "on_the_method": {"known_error": "This sort of defect wasn't checked systematically, but donors' levels deeper than 0.1 eV were 0.4 eV from measured ones on average, and anion vacancies' 0.6 eV; formation energies were 0.5 eV off for Schottky and Frenkel pairs, nearly all in halides, and a like calculation of neutral oxygen vacancies was 0.8 eV off."}}, "run_times": {"this_property": ["Our DFT code, r²SCAN single point, 2 runs (8 atoms): 10 s (48 k-points) and 29 s (200 k-points) on 4 vCPUs (AMD EPYC).", "Our DFT code, r²SCAN single point with band energies (8 atoms, 120 k-points, bands at 172 k-points): 16 s on 16 vCPUs (AMD EPYC).", "Our DFT code, r²SCAN single point with band energies (8 atoms, 120 k-points, bands at 10 k-points): 18 s on 4 vCPUs (AMD EPYC).", "Our DFT code, HSE06 single point with band energies, 2 runs (8 atoms, 75 k-points): 2.0 min (bands at 2 k-points) and 2.6 min (bands at 5 k-points) on 16 vCPUs (AMD EPYC).", "Our DFT code, HSE06 single point (8 atoms, 75 k-points): 38 s on 16 vCPUs (AMD EPYC).", "Our DFT code, r²SCAN single point with band energies (8 atoms, 100 k-points, bands at 4 k-points): 21 s on 4 vCPUs (Intel Xeon Platinum 8488C).", "Our DFT code, r²SCAN DFPT permittivity and Born charges with their ground state (8 atoms, 45 k-points): 9.5 min on 4 vCPUs (Intel Xeon 6975P-C).", "Our DFT code, r²SCAN DFPT Γ-point phonons with their ground state (8 atoms, 45 k-points): 36 min on 4 vCPUs (AMD EPYC 9R45).", "pydefect, finite-size charge corrections, 17 runs: 2 to 3 s each on 4 vCPUs (AMD EPYC), summing to 40 s.", "Its runs, timed or not, include those on the perfect crystal, and any on an element, but not those behind its hull of competing phases."]}}